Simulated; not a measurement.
{"formula": "CaFe2PN", "space_group": "Cmcm", "property": "lattice thermal conductivity", "of": {"temperature_K": 300}, "method": {"name": "the phonons' Boltzmann equation with three-phonon, four-phonon and isotope scattering but none by electrons or spins, and wave-like tunnelling between branches, on forces from r²SCAN", "program": "The DFT code, phono3py 4.13 and FourPhonon 1.3, with our own scripts for the force constants", "known_error": "In our test on six metals, against the lattice's part in published calculations that have the electrons' scattering, three came within 15% and three were about 2 to 4 times too high, and four carbides and nitrides that we checked for their high values were 4 to 9 times too high."}, "notes": ["The crystal is taken as perfectly ordered, and any mixing of its elements on one kind of site, as in a solid solution, would usually lower the conductivity, and greatly if their masses differ widely.", "The conductivity is a mean over directions, for the perfect lattice as it is at 0 K, whether or not that survives to this temperature.", "The force constants were fitted to the forces in 64 randomly displaced supercells, without the long-range forces of Born charges, which need a gap.", "The forces are those of its antiferromagnetic order at 0 K. Heat that the spins carry is left out, and so is their scattering of phonons.", "In r²SCAN the crystal has no gap, or one of under 0.1 eV. Heat that electrons carry, which is most of a good metal's, is left out, and so is their scattering of phonons. In our test, InAs, InSb and black phosphorus, whose calculated gaps are under 0.1 eV, came within 13% of their measured conductivities. Cu, TiC and θ-TaN came within 15% of the lattice's part in published calculations that have that scattering, but W was 4 times as high. Al was about 2 to 3.5 times as high as published even without it.", "The strongest bonds set the cubic forces' share, which says little of a loosely held atom.", "The carriers' medians are weighted by the heat that each mode carries, and that of the free path needn't be the product of the other two. These medians follow whichever modes still carry the heat, so more scattering can raise them.", "Branches are counted from the lowest at each wavevector.", "The phonons' mesh has 910 wavevectors, and a listed mode's share of the heat is that of all its equivalent wavevectors together. The modes nearest Γ also stand for the longer waves that the mesh misses, so their shares, and those of the lowest frequencies, depend on the mesh.", "Tunnelling between branches is in the conductivity, and is left out of the shares of the heat and of the medians. Tunnelling isn't calculated again for any figure in grains, with one isotope or without four-phonon scattering.", "The grains' walls are taken to scatter every phonon.", "The heat capacity and the diffusivity too are the vibrations' alone.", "The supercells' electrons are smeared by 0.2 eV, which weakens any anomaly that comes from the Fermi surface.", "Wavevectors q are in the reciprocal axes of the conventional cell.", "The remaining notes are on the crystal's structure and ground state.", "r²SCAN can give a metal moments that are too large, or that the real one lacks, and can choose the wrong order.", "r²SCAN puts the magnetic metals Cr, Fe and Co too low in energy beside many of their compounds, so this crystal's energy above the hull may be too high."], "caution": "The crystal's structure or ground state is in some doubt; see the notes after the results.", "structure": {"cell": {"a": 3.543, "b": 10.792, "c": 6.945}, "sites": [["Ca", "4c", 0, 0.4624, 0.25], ["Fe", "8f", 0, 0.1661, 0.051], ["P", "4c", 0, 0.7346, 0.25], ["N", "4a", 0, 0, 0]], "relaxed_in": "r²SCAN", "starting_structure": "a calculated one from the Alexandria database"}, "values": {"conductivity_W_per_m_K": 16, "conductivity_by_axis_W_per_m_K": {"a": 14, "b": 17, "c": 16}, "isotopically_pure_conductivity_W_per_m_K": 16, "conductivity_in_100_nm_grains_W_per_m_K": 9.4, "lattice_thermal_diffusivity_mm2_per_s": 6.1, "isochoric_heat_capacity_MJ_per_m3_K": 2.61, "heat_carriers": {"median_free_path_nm": 54, "median_speed_km_per_s": 3.9, "median_lifetime_ps": 13, "percent_of_heat_capacity_that_carries_half_the_heat": 1.3}, "frequency_below_which_heat_is_carried_cm-1": {"50%": 97, "90%": 192}, "percent_of_heat_by_frequency_cm-1": {"0 to 50": 23, "50 to 75": 15, "75 to 100": 17, "100 to 125": 14, "125 to 150": 11, "150 to 175": 6, "175 to 200": 5, "200 to 225": 3, "225 to 250": 2, "over 250": 4}, "percent_of_heat_by_branch": {"1": 27, "2": 20, "3": 30, "4": 5, "5": 4, "6": 2, "7 to 30": 12}, "modes_that_carry_the_most_heat": [{"branch": 3, "at": "q = (1/13, 0, 0)", "equivalent_wavevectors": 2, "frequency_cm-1": 45, "speed_km_per_s": 6.1, "lifetime_ps": 93, "percent_of_heat": 3.0}, {"branch": 3, "at": "q = (0, 1/5, 0)", "equivalent_wavevectors": 2, "frequency_cm-1": 46, "speed_km_per_s": 7.3, "lifetime_ps": 72, "percent_of_heat": 2.7}, {"branch": 3, "at": "q = (0, 0, 1/7)", "equivalent_wavevectors": 2, "frequency_cm-1": 45, "speed_km_per_s": 6.5, "lifetime_ps": 74, "percent_of_heat": 2.6}, {"branch": 1, "at": "q = (0, 0, 1/7)", "equivalent_wavevectors": 2, "frequency_cm-1": 29, "speed_km_per_s": 4.2, "lifetime_ps": 140, "percent_of_heat": 2.0}, {"branch": 3, "at": "q = (1/13, 1/5, 1/7)", "equivalent_wavevectors": 8, "frequency_cm-1": 80, "speed_km_per_s": 6.5, "lifetime_ps": 18, "percent_of_heat": 1.9}, {"branch": 1, "at": "q = (1/13, 1/5, 0)", "equivalent_wavevectors": 4, "frequency_cm-1": 38, "speed_km_per_s": 3.9, "lifetime_ps": 87, "percent_of_heat": 1.8}, {"branch": 3, "at": "q = (0, 1/5, 1/7)", "equivalent_wavevectors": 4, "frequency_cm-1": 63, "speed_km_per_s": 6.7, "lifetime_ps": 30, "percent_of_heat": 1.8}, {"branch": 2, "at": "q = (0, 1/5, 0)", "equivalent_wavevectors": 2, "frequency_cm-1": 26, "speed_km_per_s": 4.2, "lifetime_ps": 140, "percent_of_heat": 1.7}], "heat_capacity_weighted_anharmonic_linewidth_percent_of_frequency": 0.76, "cubic_forces_at_classical_thermal_displacements_percent_of_harmonic": 16, "four_phonon_percent_of_heat_carrying_phonons_scattering": 3, "tunnelling_percent_of_conductivity": 1}, "ground_state": {"method": "r²SCAN", "program": "dft", "energy_above_hull_meV_per_atom": 5, "magnetic_order": "antiferromagnetic"}, "notes_on_the_results": {"notes": ["The conductivity would be 3% higher without four-phonon scattering, and 1% lower in the relaxation-time approximation.", "Our own correction for the longest sound waves, which phono3py's mesh samples poorly, gives 12% of the conductivity.", "A separate calculation of its harmonic spectrum, by frozen waves, found no imaginary mode at its own wavevectors.", "The remaining notes are on the crystal's structure and ground state.", "The ground state's bands, in r²SCAN, touch or overlap only slightly, and that functional can close a real gap."]}, "run_times": {"this_property": ["Drawing of randomly displaced supercells: 2 s on 4 vCPUs (AMD EPYC).", "r²SCAN single point, 68 runs (spin-polarised): from 2.9 min (60 atoms, 28 k-points) to 2.7 h (100 atoms, 40 k-points) on 16 vCPUs, summing to 22 h.", "phono3py and FourPhonon, phonon Boltzmann transport with three-phonon scattering and randomly sampled four-phonon processes, after a fit of force constants to given forces (10 atoms, 910 three-phonon q-points): 8.0 min on 16 vCPUs (AMD EPYC).", "Together these used 359 vCPU-hours."]}}